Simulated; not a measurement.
{"property": "core-level binding energies and their shifts (XPS)", "surface": "bare monoclinic HfO₂(001)", "species": "RuO4 (ruthenium tetroxide), adsorbed whole. 2 of its O are each bonded to 2 Hf of the surface; its Ru is bonded to 1 O of the surface; 1 of its O is bonded to 1 Hf and 1 O of the surface. Within the slab 1 Hf–O bond opened and 1 Hf–O bond formed.", "structure_from": "r²SCAN+rVV10 in our DFT code relaxed it, after a search with a learned potential. It's the lowest structure found in which the adsorbate stays whole, and its reactions, which may lead lower, weren't searched for. In that functional it lies at -3.09 eV from the clean slab and the free adsorbate.", "series": ["Core levels after adsorption of compounds of Ru on bare monoclinic HfO₂(001), changing the ligands", "Core levels after adsorption of RuO4 on monoclinic HfO₂(001), changing how the surface is ended"], "slab": "The slab was cut from the bulk crystal, with 4 trilayers, of which the lowest is held. Its back is bare and relaxed. Here its cell has 68 O, 32 Hf and Ru in all, on 1.06 nm², which makes 0.95 of the added species per nm². The clean face is metastable, as a rearranged form of a slab of 96 atoms lies about 0.4 eV lower in r²SCAN+rVV10.", "definition": "A binding energy is the energy that takes one electron out of that atom's core shell, with the other electrons relaxed and the nuclei held, as in the main line of an X-ray photoelectron spectrum (XPS). It counts from the clean face's vacuum level, with the substrate's own lines held where they are on the clean face, as spectra are aligned in practice. A measured spectrum counts from the sample's Fermi level, and so lies several eV lower, so it's the distances between the lines here, the substrate's included, that compare with one. A shift is this line less the other, so that a positive one is a higher binding energy. Its initial-state part is the change in the depth of the shell's Kohn–Sham level without a hole, and its final-state part is the rest, which is negative where the hole is better screened. Satellites, multiplets and vibrations are left out.", "method": "Plane-wave PAW DFT in VASP 6.6.1, in r²SCAN, HSE06 and PBEsol, all on that one structure, with a cutoff of 450 eV, real-space projectors, Gaussian smearing of 0.05 eV, the Γ point, and the Coulomb kernel cut off across the vacuum. The PAW files are O, Hf_sv_GW and Ru. Each energy is the difference of two self-consistent total energies, with and without the hole (ΔSCF). The hole is spherical and has no spin, and the rest of the core is frozen. The runs have no spin. The electron leaves the slab. Our own classical correction turns the thin slab, with a hole in every cell, into a thick solid with one hole. It treats the hole as a charge in a layered dielectric (after Komsa and Pasquarello, Phys. Rev. Lett. 110, 095505, 2013), whose permittivity is the slab's own answer to a field in r²SCAN. With a hole the bands' fillings are held, with few or no empty bands, so VASP's warnings of too few bands and of their order are expected. The energy is minimised until a step gains under 3 meV, or for at most 16 steps (twice, if those still gain over 30), in PBEsol from the ground state's orbitals, and then in each other functional from the last one's. That aims at the state which grows out of the ground state, though where the hole pulls an empty level down, electrons can drift into it. Charges are Bader's, from critic2, and count the hole's own. They're only a rough guide to a shift, since a hole makes its atom's basin swell, and the border between two atoms of one element moves easily. So a species' gain of Bader electrons overstates what the hole draws from the slab, most of all where its atom is bonded to the surface. A bond here is a distance within about 0.4 Å of the sum of two covalent radii.", "scale": "The calculation gives only differences, so each functional is made to match one measured line of each element, which no shift depends on: Ru 3d5/2 at 280 eV from the Fermi level in ruthenium (as given by the X-Ray Data Booklet), with HSE06 made to match r²SCAN on RuCp2 gas instead; O 1s at 539.9 eV in H2O gas (as given by Ozaki et al., 2016); Hf 4f7/2 at 14.2 eV from the Fermi level in hafnium (as given by the X-Ray Data Booklet), with HSE06 made to match r²SCAN on HfCl4 gas instead. ", "known_errors": "Our lab check was on OH, water and small molecules on oxides, half of them on TiO₂. r²SCAN missed 14 measured shifts between two lines of one element in one sample by 0.30 eV on average, or 11% of their mean size (HSE06 by 0.31 eV and PBEsol by 0.29 eV), and by 1.1 at most, and had the right sign in 14 of the 14 of 0.2 eV or more. It missed 4 distances between lines of unlike elements by 0.34 eV on average, or 0.16% (HSE06 by 0.26 eV and PBEsol by 0.53 eV), and by 0.5 at most. That met our own marks. It had no case like this one, with such a species on this sort of substrate, so these values' errors may be larger. A transition metal's own line in a compound is less sure: r²SCAN missed 6 measured shifts of Ti, Cr, Fe and Co between gases by 0.45 eV on average, or 18% (HSE06 by 0.30 eV). The scale of Ru and Hf is set in a metallic crystal, and carries over to other materials less well. On such scales r²SCAN's binding energies of gases were off from measurements by -0.1 to +0.1 eV for Sn, -1.2 to -0.3 eV for Ti, -1.1 to -0.3 eV for Cr, +0.3 to +0.4 eV for Fe and +0.2 to +0.9 eV for Co (at most 0.3%), and no other element was tested. A distance between such a line and another element's has that error too, and shifts between like compounds should be surer. On the molecules by which we chose the PAW files, r²SCAN's shifts differed on average from those of all-electron PySCF, whose whole core relaxes, by 0.34 eV for Ru (5%; 3 molecules; 0.07 eV in the final-state part alone), 0.03 eV for O (2%; 8 molecules; 0.05 eV in the final-state part alone) and 0.04 eV for Hf (2%; 3 molecules; 0.25 eV in the final-state part alone). In tests on a few insulators and semiconductors, a line moved by 0.03 eV on average and 0.16 at most with the holes twice as far apart, at the same coverage (21 holes, in PBEsol); by 0.03 eV on average and 0.10 at most with a thicker slab (9 holes, in PBEsol); by 0.01 eV on average and 0.08 at most with a finer k-mesh (15 holes, in PBEsol); by 0.03 eV on average and 0.13 at most with a cutoff of 600 eV and exact projectors (9 holes, in r²SCAN). Between our thin slabs of one compound, the distance of the substrate's own lines from each other varies by up to about 0.4 eV (0.7 in SrTiO₃). No shift of a surface species from a free molecule was checked against measurements, and such a one also has the error of the face's vacuum level. The lines are for this coverage, and include the field of the species in the other cells. In three PBEsol tests outside metals, a quarter of the coverage moved a line by 0.14 to 0.37 eV, or 14 to 27% of the species' change to the vacuum level. A line also depends on its structure: bonds 0.02 Å shorter moved one molecule's Hf 4f by 0.22 eV.", "not_calculated": "The lines of 4 further sorts of atom in or beside the species.", "substrate": {"about": "Its own lines are of a hole on one atom near the clean slab's middle, which is only 5 Å under its outermost atoms, moved by their initial-state shifts to the mean of that element's atoms there.", "binding_energy_eV": {"Hf 4f7/2": {"r²SCAN": 22.11, "HSE06": 22.1, "PBEsol": 21.76}, "O 1s": {"r²SCAN": 536.05, "HSE06": 536.04, "PBEsol": 536.18}}, "standard_deviation_of_those_atoms'_levels_in_r²SCAN_eV": {"Hf": 0.02, "O": 0.19}, "electronic_permittivity_in_the_slab's_middle_in_r²SCAN": 4.2, "change_of_the_vacuum_level_from_the_clean_face's_in_r²SCAN_eV": 0.14}, "lines": [{"line": "Ru 3d5/2", "atom": "Ru1", "which_is": "Ru in RuO4, bonded to 4 O, and to O of the surface", "atoms_like_it_with_itself": 1, "bond_lengths_ang": {"O": [1.64, 1.86, 1.89, 1.94], "surface O": [1.92]}, "height_over_the_clean_face's_outermost_heavy_atom_ang": 1.0, "doubt": "Its energy was slow to settle, probably as electrons drifted into a level that the hole pulls down. So every functional's value may include some or all of that transfer, and a measured line may be split, or lie higher. The functionals differ by over 1 eV, which is far more than usual.", "binding_energy_eV": {"r²SCAN": 291.34, "HSE06": 292.07, "PBEsol": 290.65}, "shifts": [{"from": "free RuO4's Ru bonded to 4 O", "eV": {"r²SCAN": -4.31, "HSE06": -4.14, "PBEsol": -4.2}, "initial-state_part_in_r²SCAN_eV": -1.94, "final-state_part_in_r²SCAN_eV": -2.37}], "in_r²SCAN": {"bader_charge_without_and_with_the_hole_e": [1.95, 1.52], "species'_gain_of_bader_electrons_with_the_hole": 0.7, "correction_for_the_hole's_images_already_included_eV": 3.0}}, {"line": "O 1s", "atom": "O2", "which_is": "O in RuO4, bonded to Ru, and to 2 Hf of the surface", "atoms_like_it_with_itself": 2, "bond_lengths_ang": {"Ru": [1.89], "surface Hf": [2.14, 2.2]}, "height_over_the_clean_face's_outermost_heavy_atom_ang": 0.4, "binding_energy_eV": {"r²SCAN": 536.49, "HSE06": 536.61, "PBEsol": 536.63}, "shifts": [{"from": "the substrate's own line", "eV": {"r²SCAN": 0.44, "HSE06": 0.56, "PBEsol": 0.45}, "initial-state_part_in_r²SCAN_eV": 0.73, "final-state_part_in_r²SCAN_eV": -0.29}, {"from": "free RuO4's O bonded to Ru", "eV": {"r²SCAN": -2.83, "HSE06": -2.78, "PBEsol": -2.79}, "initial-state_part_in_r²SCAN_eV": -1.38, "final-state_part_in_r²SCAN_eV": -1.45}], "in_r²SCAN": {"bader_charge_without_and_with_the_hole_e": [-1.03, -0.68], "species'_gain_of_bader_electrons_with_the_hole": 0.43, "range_of_the_like_atoms'_initial-state_shifts_from_this_one_eV": [0.0, 0.1], "correction_for_the_hole's_images_already_included_eV": 3.02}}, {"line": "O 1s", "atom": "O3", "which_is": "O in RuO4, bonded to Ru, and to O and Hf of the surface", "atoms_like_it_with_itself": 1, "bond_lengths_ang": {"Ru": [1.94], "surface O": [1.43], "surface Hf": [2.34]}, "height_over_the_clean_face's_outermost_heavy_atom_ang": 0.3, "doubt": "Its energy was slow to settle, probably as electrons drifted into a level that the hole pulls down. So every functional's value may include some or all of that transfer, and a measured line may be split, or lie higher. ", "binding_energy_eV": {"r²SCAN": 539.11, "HSE06": 539.18, "PBEsol": 539.21}, "shifts": [{"from": "the substrate's own line", "eV": {"r²SCAN": 3.06, "HSE06": 3.14, "PBEsol": 3.02}, "initial-state_part_in_r²SCAN_eV": 3.36, "final-state_part_in_r²SCAN_eV": -0.3}, {"from": "free RuO4's O bonded to Ru", "eV": {"r²SCAN": -0.2, "HSE06": -0.2, "PBEsol": -0.2}, "initial-state_part_in_r²SCAN_eV": 1.26, "final-state_part_in_r²SCAN_eV": -1.46}], "in_r²SCAN": {"bader_charge_without_and_with_the_hole_e": [-0.53, -0.35], "species'_gain_of_bader_electrons_with_the_hole": 0.6, "correction_for_the_hole's_images_already_included_eV": 3.02}}, {"line": "O 1s", "atom": "O4", "which_is": "O in RuO4, bonded to Ru", "atoms_like_it_with_itself": 1, "bond_lengths_ang": {"Ru": [1.64]}, "height_over_the_clean_face's_outermost_heavy_atom_ang": 2.6, "doubt": "Its energy was slow to settle, probably as electrons drifted into a level that the hole pulls down. So every functional's value may include some or all of that transfer, and a measured line may be split, or lie higher. ", "binding_energy_eV": {"r²SCAN": 537.8, "HSE06": 538.08, "PBEsol": 537.8}, "shifts": [{"from": "the substrate's own line", "eV": {"r²SCAN": 1.75, "HSE06": 2.04, "PBEsol": 1.62}, "initial-state_part_in_r²SCAN_eV": 2.7, "final-state_part_in_r²SCAN_eV": -0.95}, {"from": "free RuO4's O bonded to Ru", "eV": {"r²SCAN": -1.51, "HSE06": -1.3, "PBEsol": -1.61}, "initial-state_part_in_r²SCAN_eV": 0.61, "final-state_part_in_r²SCAN_eV": -2.12}], "in_r²SCAN": {"bader_charge_without_and_with_the_hole_e": [-0.51, -0.34], "species'_gain_of_bader_electrons_with_the_hole": 0.55, "correction_for_the_hole's_images_already_included_eV": 3.05}}, {"line": "Hf 4f7/2", "atom": "Hf5", "which_is": "surface Hf bonded to 4 O, and to 2 O of the species", "atoms_like_it_with_itself": 1, "bond_lengths_ang": {"O": [1.92, 1.97, 2.1, 2.17], "species O": [2.14, 2.34]}, "height_over_the_clean_face's_outermost_heavy_atom_ang": -0.9, "binding_energy_eV": {"r²SCAN": 22.04, "HSE06": 22.05, "PBEsol": 21.71}, "shifts": [{"from": "the substrate's own line", "eV": {"r²SCAN": -0.07, "HSE06": -0.05, "PBEsol": -0.05}, "initial-state_part_in_r²SCAN_eV": -0.23, "final-state_part_in_r²SCAN_eV": 0.16}], "in_r²SCAN": {"bader_charge_without_and_with_the_hole_e": [2.57, 2.71], "correction_for_the_hole's_images_already_included_eV": 2.9}}, {"line": "O 1s", "atom": "O6", "which_is": "surface O bonded to Hf, and to O of the species", "atoms_like_it_with_itself": 1, "bond_lengths_ang": {"Hf": [2.11], "species O": [1.43]}, "height_over_the_clean_face's_outermost_heavy_atom_ang": -0.1, "doubt": "Its energy was slow to settle, probably as electrons drifted into a level that the hole pulls down. So every functional's value may include some or all of that transfer, and a measured line may be split, or lie higher. ", "binding_energy_eV": {"r²SCAN": 537.63, "HSE06": 537.77, "PBEsol": 537.65}, "shifts": [{"from": "the substrate's own line", "eV": {"r²SCAN": 1.58, "HSE06": 1.72, "PBEsol": 1.47}, "initial-state_part_in_r²SCAN_eV": 1.49, "final-state_part_in_r²SCAN_eV": 0.09}], "in_r²SCAN": {"bader_charge_without_and_with_the_hole_e": [-0.6, -0.35], "correction_for_the_hole's_images_already_included_eV": 3.0}}, {"line": "Hf 4f7/2", "atom": "Hf7", "which_is": "surface Hf bonded to 6 O, and to O of the species", "atoms_like_it_with_itself": 1, "bond_lengths_ang": {"O": [1.98, 2.1, 2.11, 2.17, 2.21, 2.31], "species O": [2.14]}, "height_over_the_clean_face's_outermost_heavy_atom_ang": -1.2, "binding_energy_eV": {"r²SCAN": 21.98, "HSE06": 21.98, "PBEsol": 21.63}, "shifts": [{"from": "the substrate's own line", "eV": {"r²SCAN": -0.13, "HSE06": -0.12, "PBEsol": -0.13}, "initial-state_part_in_r²SCAN_eV": -0.23, "final-state_part_in_r²SCAN_eV": 0.1}], "in_r²SCAN": {"bader_charge_without_and_with_the_hole_e": [2.62, 2.76], "correction_for_the_hole's_images_already_included_eV": 2.89}}, {"line": "Hf 4f7/2", "atom": "Hf8", "which_is": "surface Hf bonded to 5 O, and to O of the species", "atoms_like_it_with_itself": 2, "bond_lengths_ang": {"O": [1.95, 2.01, 2.13, 2.14, 2.31], "species O": [2.2]}, "height_over_the_clean_face's_outermost_heavy_atom_ang": -1.1, "binding_energy_eV": {"r²SCAN": 22.09, "HSE06": 22.1, "PBEsol": 21.74}, "shifts": [{"from": "the substrate's own line", "eV": {"r²SCAN": -0.03, "HSE06": 0.0, "PBEsol": -0.02}, "initial-state_part_in_r²SCAN_eV": -0.17, "final-state_part_in_r²SCAN_eV": 0.14}], "in_r²SCAN": {"bader_charge_without_and_with_the_hole_e": [2.6, 2.75], "range_of_the_like_atoms'_initial-state_shifts_from_this_one_eV": [0.0, 0.22], "correction_for_the_hole's_images_already_included_eV": 2.88}}], "agreement_of_the_functionals": {"shifts_whose_sign_they_agree_on": 9, "shifts_whose_sign_they_disagree_on": 0, "other_shifts_within_0.1_eV_of_zero_in_one_or_more": 2, "their_mean_span": "0.14 eV, or 9% of the shifts' mean size"}, "clean_face's_top_atoms'_binding_energies_in_r²SCAN_eV": ["O bonded to 2 Hf, 0.3 Å deep: 535.15", "Hf bonded to 5 O, 0.9 Å deep: 22.14", "Hf bonded to 6 O, 1.1 Å deep: 21.97", "O bonded to 3 Hf, 1.7 Å deep: 536.33", "O bonded to 4 Hf, 2.0 Å deep: 536.36", "O bonded to 4 Hf, 2.6 Å deep: 536.13"], "structure": {"about": "In Å, with z along the outward normal. The atoms with lines are numbered, and the rest of the species and the slab's nearest atoms follow.", "cell_ang": [[10.179, 0.0, 0.0], [0.0, 10.368, 0.0], [0.0, 0.0, 23.0]], "atoms": ["Ru1 0.00 0.00 0.00", "O2 -1.30 1.24 -0.56", "O3 1.11 1.46 -0.65", "O4 0.01 -0.17 1.63", "Hf5 -0.45 2.73 -1.83", "O6 2.45 1.20 -1.07", "Hf7 2.84 -0.56 -2.16", "Hf8 -2.60 0.25 -2.03", "O 1.23 -1.10 -0.86", "O -1.19 -1.20 -0.91", "O -1.49 4.06 -0.91", "O -3.95 1.38 -1.20", "O 1.04 3.78 -2.58", "O 4.02 -1.68 -1.04", "O -3.76 -1.27 -2.66", "O -1.01 1.17 -3.13", "O 1.59 -1.95 -3.12", "O -3.37 0.96 -3.88", "O -1.41 3.68 -3.53", "O 4.15 0.93 -3.05", "Hf 0.16 -2.64 -1.95", "O 4.05 -1.66 -3.65", "O 1.72 0.66 -3.77", "Hf -5.41 2.58 -1.88", "O -1.04 -1.59 -3.55", "O 1.33 -4.03 -1.20", "O -6.52 3.89 -0.92", "Hf -2.58 5.18 -2.12", "Hf 5.26 -2.77 -2.06", "Hf 0.17 4.72 -4.43", "Hf -4.81 -0.36 -4.49", "Hf -2.11 2.19 -4.83", "Hf 2.85 -2.98 -4.76"]}, "run_times": ["the ground state of a slab in VASP, in PBEsol and then r²SCAN and then HSE06, with its answer to a field (101 atoms): 1,762 s on 16 vCPUs (Intel Xeon).", "a core hole of a slab in VASP, in PBEsol and then r²SCAN and then HSE06, 8 runs (101 atoms): 842 to 1,845 s each on 16 vCPUs (AMD EPYC, Intel Xeon)."]}